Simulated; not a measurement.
{"material": "Ge/Al₀.₆₈₇₅Ga₀.₃₁₂₅As on GaAs(110)", "family": "junctions between semiconductors of different families", "design": {"substrate": "GaAs", "face": "110", "first": "Ge", "second": "Al0.6875Ga0.3125As"}, "junction": "Ge/Al₀.₆₈₇₅Ga₀.₃₁₂₅As on GaAs(110)", "substrate": "GaAs", "face": "110", "method": "VASP. Each layer is strained to the substrate's lattice and relaxed in r²SCAN+rVV10. Its band edges are HSE06's, plus the shift that spin–orbit coupling gives the valence edge in r²SCAN. A superlattice of the two, relaxed in r²SCAN, lines them up. An alloy's conduction edge is the centre of its lowest unfolded valley. Its valence edge comes from the centre of its cell's three top levels, split again by the standard three-band formula, with its parents' calculated splitting under this strain and the cell's own strength of spin–orbit coupling.", "check_against_measurements": {"summary": "Against 14 measured junctions between families, the barrier for holes missed by 0.38 eV on average and by up to 0.75. Ten have germanium or its tin alloy as one side, six of them from one laboratory, and all ten steps came out too large in size. Only two join a III–V to a II–VI, and both came out about 0.2 eV too small. The other two, with silicon and copper chloride, came out 0.6 eV too small, and silicon-rich layers were left out of these rules after that was seen. Ten were measured on (001), where the offset depends on the interface's make-up, and all were calculated on (110). Barriers for electrons missed by 0.34 on average, their changes were no better than predicting none, and the gaps weren't scored.", "properties": {"barrier for holes": {"bar": "missed, with values 0.38 eV off on average against a bar of 0.34, though its error in a change is 0.17 where predicting no change has 0.49", "least_change_taken_as_resolved": "0.65 eV"}}, "failed": {"barrier for electrons": "an error in a change of 0.34 eV, against a bar of 0.17 and 0.33 for predicting no change"}}, "limits": "The atoms are at rest and the interfaces abrupt. Each layer is taken as coherent and uniform, whether or not it could be grown so. This method's gaps are mostly too small, by up to about 0.3 eV in cubic III–V compounds, 0.5 in cubic II–VI ones and 0.9 in ZnO, so it can close a narrow gap that is really open. Real interfaces between families mix and dope each other, which is left out. Against the centre of the top levels in cells of 256 atoms, in r²SCAN without spin–orbit coupling, an alloy's valence edge was mostly within 0.04 eV, but up to 0.12 too low in alloys of very unlike anions, whose highest, partly localised level lay up to 0.18 above it. The small cell also mixes the valleys, so the conduction edge can lie 0.3 eV above the cell's lowest level, and is then uncertain by about 0.1.", "definition": "A barrier is the step in energy that a carrier meets in passing from the first layer into the second, as the mean of the superlattice's two interfaces. For electrons it is the second layer's conduction edge less the first's, and for holes the first layer's valence edge less the second's.", "barriers_eV": {"HSE06": {"electrons": 0.195, "holes": 1.045}, "HSE06 with spin–orbit coupling": {"electrons": 0.195, "holes": 1.044}}, "alignment_as_calculated": "of type I, with both carriers in the first layer, though its smaller barrier is near enough to zero for the method's error to change the type", "first_layer": {"material": "Ge", "cell": "four atoms", "unstrained_a_by_Vegards_law_A": 5.65, "mean_strain_in_plane_percent": 0.02, "strain_along_growth_axis_percent": 0.04, "mean_tensile_stress_in_plane_GPa": -0.0, "mean_bond_lengths_A": {"Ge–Ge": 2.447}, "band_gap_eV": {"HSE06": 0.806, "HSE06 with spin–orbit coupling": 0.711}, "HSE06_valleys_above_conduction_edge_eV": {"L": [0.0, 0.0, -0.0, -0.0], "Γ": [0.08], "Δ": [0.24, 0.24, 0.24], "X": [0.44, 0.44, 0.44]}, "r2SCAN_splitting_of_top_two_valence_bands_eV": 0.002, "structure_before_relaxing": {"cell_A": [[3.996, 0.0, 0.0], [0.0, 5.651, 0.0], [0.0, 0.0, 3.995]], "symbols": ["Ge", "Ge", "Ge", "Ge"], "positions_A": [[0.0, 0.0, 0.999], [0.0, 1.413, 2.996], [1.998, 2.826, 2.996], [1.998, 4.238, 0.999]]}, "structure_after_relaxing": {"cell_A": [[3.996, 0.0, 0.0], [0.0, 5.651, 0.0], [0.0, 0.0, 3.997]], "symbols": ["Ge", "Ge", "Ge", "Ge"], "positions_A": [[0.0, 0.0, 0.999], [-0.0, 1.413, 2.998], [1.998, 2.826, 2.998], [1.998, 4.238, 0.999]]}}, "second_layer": {"material": "Al0.6875Ga0.3125As", "cell": "one special quasirandom structure of 32 atoms", "unstrained_a_by_Vegards_law_A": 5.661, "mean_strain_in_plane_percent": -0.18, "strain_along_growth_axis_percent": 0.13, "mean_tensile_stress_in_plane_GPa": -0.3, "mean_bond_lengths_A": {"Al–As": 2.449, "Ga–As": 2.451}, "band_gap_eV": {"HSE06": 2.047, "HSE06 with spin–orbit coupling": 1.95}, "HSE06_valleys_above_conduction_edge_eV": {"X": [0.01, 0.01, 0.0], "Δ": [0.11, 0.11, 0.09], "Γ": [0.34], "L": [0.44, 0.45, 0.44, 0.42]}, "splitting_of_top_two_valence_bands_from_its_parents_under_this_strain_eV": 0.015, "small_cells_own_highest_level_above_the_valence_edge_eV": -0.002, "structure_before_relaxing": {"cell_A": [[7.992, 0.0, 0.0], [0.0, 11.302, 0.0], [0.0, 0.0, 8.014]], "symbols": ["Al", "As", "Al", "As", "Ga", "As", "Al", "As", "Al", "As", "Al", "As", "Al", "As", "Ga", "As", "Al", "As", "Al", "As", "Al", "As", "Al", "As", "Al", "As", "Ga", "As", "Ga", "As", "Ga", "As"], "positions_A": [[0.0, 0.0, 1.002], [0.0, 1.413, 3.005], [1.998, 2.826, 3.005], [1.998, 4.238, 1.002], [0.0, 0.0, 5.009], [0.0, 1.413, 7.013], [1.998, 2.826, 7.013], [1.998, 4.238, 5.009], [0.0, 5.651, 1.002], [0.0, 7.064, 3.005], [1.998, 8.476, 3.005], [1.998, 9.889, 1.002], [0.0, 5.651, 5.009], [0.0, 7.064, 7.013], [1.998, 8.476, 7.013], [1.998, 9.889, 5.009], [3.996, 0.0, 1.002], [3.996, 1.413, 3.005], [5.994, 2.826, 3.005], [5.994, 4.238, 1.002], [3.996, 0.0, 5.009], [3.996, 1.413, 7.013], [5.994, 2.826, 7.013], [5.994, 4.238, 5.009], [3.996, 5.651, 1.002], [3.996, 7.064, 3.005], [5.994, 8.476, 3.005], [5.994, 9.889, 1.002], [3.996, 5.651, 5.009], [3.996, 7.064, 7.013], [5.994, 8.476, 7.013], [5.994, 9.889, 5.009]]}, "structure_after_relaxing": {"cell_A": [[7.992, 0.0, 0.0], [0.0, 11.302, 0.0], [0.0, 0.0, 8.016]], "symbols": ["Al", "As", "Al", "As", "Ga", "As", "Al", "As", "Al", "As", "Al", "As", "Al", "As", "Ga", "As", "Al", "As", "Al", "As", "Al", "As", "Al", "As", "Al", "As", "Ga", "As", "Ga", "As", "Ga", "As"], "positions_A": [[0.001, -0.004, 1.0], [-0.0, 1.412, 3.005], [2.0, 2.826, 3.007], [1.997, 4.238, 1.002], [0.0, -0.003, 5.011], [-0.001, 1.413, 7.015], [2.0, 2.826, 7.013], [1.995, 4.239, 5.01], [-0.001, 5.655, 1.003], [0.002, 7.062, 3.006], [1.995, 8.478, 3.007], [1.999, 9.888, 1.004], [-0.002, 5.657, 5.009], [0.0, 7.061, 7.014], [1.996, 8.479, 7.012], [2.0, 9.888, 5.008], [3.995, -0.001, 1.0], [3.996, 1.409, 3.005], [5.992, 2.827, 3.007], [5.996, 4.237, 1.001], [3.994, 0.003, 5.012], [3.997, 1.411, 7.015], [5.992, 2.827, 7.013], [5.996, 4.237, 5.011], [3.998, 5.651, 1.004], [3.994, 7.065, 3.005], [5.995, 8.476, 3.007], [5.993, 9.889, 1.002], [3.997, 5.655, 5.01], [3.996, 7.063, 7.015], [5.996, 8.477, 7.012], [5.991, 9.889, 5.01]]}}, "superlattice_before_relaxing": {"cell_A": [[7.992, 0.0, 0.0], [0.0, 11.302, 0.0], [0.0, 0.0, 32.019]], "symbols": ["Ge", "Ge", "Ge", "Ge", "Ge", "Ge", "Ge", "Ge", "Ge", "Ge", "Ge", "Ge", "Ge", "Ge", "Ge", "Ge", "Ge", "Ge", "Ge", "Ge", "Ge", "Ge", "Ge", "Ge", "Ge", "Ge", "Ge", "Ge", "Ge", "Ge", "Ge", "Ge", "Ge", "Ge", "Ge", "Ge", "Ge", "Ge", "Ge", "Ge", "Ge", "Ge", "Ge", "Ge", "Ge", "Ge", "Ge", "Ge", "Ge", "Ge", "Ge", "Ge", "Ge", "Ge", "Ge", "Ge", "Ge", "Ge", "Ge", "Ge", "Ge", "Ge", "Ge", "Ge", "Al", "As", "Al", "As", "Ga", "As", "Al", "As", "Al", "As", "Al", "As", "Al", "As", "Ga", "As", "Al", "As", "Al", "As", "Al", "As", "Al", "As", "Al", "As", "Ga", "As", "Ga", "As", "Ga", "As", "Al", "As", "Al", "As", "Ga", "As", "Al", "As", "Al", "As", "Al", "As", "Al", "As", "Ga", "As", "Al", "As", "Al", "As", "Al", "As", "Al", "As", "Al", "As", "Ga", "As", "Ga", "As", "Ga", "As"], "positions_A": [[0.0, 0.0, 0.999], [0.0, 1.413, 2.998], [1.998, 2.826, 2.998], [1.998, 4.238, 0.999], [0.0, 0.0, 4.996], [0.0, 1.413, 6.994], [1.998, 2.826, 6.994], [1.998, 4.238, 4.996], [0.0, 0.0, 8.993], [0.0, 1.413, 10.991], [1.998, 2.826, 10.991], [1.998, 4.238, 8.993], [0.0, 0.0, 12.99], [0.0, 1.413, 14.988], [1.998, 2.826, 14.988], [1.998, 4.238, 12.99], [0.0, 5.651, 0.999], [0.0, 7.064, 2.998], [1.998, 8.477, 2.998], [1.998, 9.889, 0.999], [0.0, 5.651, 4.996], [0.0, 7.064, 6.994], [1.998, 8.477, 6.994], [1.998, 9.889, 4.996], [0.0, 5.651, 8.993], [0.0, 7.064, 10.991], [1.998, 8.477, 10.991], [1.998, 9.889, 8.993], [0.0, 5.651, 12.99], [0.0, 7.064, 14.988], [1.998, 8.477, 14.988], [1.998, 9.889, 12.99], [3.996, 0.0, 0.999], [3.996, 1.413, 2.998], [5.994, 2.826, 2.998], [5.994, 4.238, 0.999], [3.996, 0.0, 4.996], [3.996, 1.413, 6.994], [5.994, 2.826, 6.994], [5.994, 4.238, 4.996], [3.996, 0.0, 8.993], [3.996, 1.413, 10.991], [5.994, 2.826, 10.991], [5.994, 4.238, 8.993], [3.996, 0.0, 12.99], [3.996, 1.413, 14.988], [5.994, 2.826, 14.988], [5.994, 4.238, 12.99], [3.996, 5.651, 0.999], [3.996, 7.064, 2.998], [5.994, 8.477, 2.998], [5.994, 9.889, 0.999], [3.996, 5.651, 4.996], [3.996, 7.064, 6.994], [5.994, 8.477, 6.994], [5.994, 9.889, 4.996], [3.996, 5.651, 8.993], [3.996, 7.064, 10.991], [5.994, 8.477, 10.991], [5.994, 9.889, 8.993], [3.996, 5.651, 12.99], [3.996, 7.064, 14.988], [5.994, 8.477, 14.988], [5.994, 9.889, 12.99], [0.001, 11.298, 16.988], [7.992, 1.412, 18.992], [2.0, 2.826, 18.995], [1.997, 4.238, 16.99], [0.0, 11.299, 20.999], [7.991, 1.413, 23.002], [2.0, 2.826, 23.001], [1.995, 4.239, 20.998], [7.99, 5.655, 16.99], [0.002, 7.062, 18.993], [1.995, 8.478, 18.994], [1.999, 9.888, 16.991], [7.99, 5.657, 20.996], [0.0, 7.061, 23.001], [1.996, 8.479, 23.0], [2.0, 9.888, 20.996], [3.995, 11.301, 16.988], [3.996, 1.409, 18.993], [5.992, 2.827, 18.994], [5.996, 4.237, 16.988], [3.994, 0.003, 20.999], [3.997, 1.411, 23.002], [5.992, 2.827, 23.0], [5.996, 4.237, 20.998], [3.998, 5.651, 16.991], [3.994, 7.065, 18.993], [5.995, 8.476, 18.994], [5.993, 9.889, 16.989], [3.997, 5.655, 20.997], [3.996, 7.063, 23.003], [5.996, 8.477, 23.0], [5.991, 9.889, 20.997], [0.001, 11.298, 25.004], [7.992, 1.412, 27.008], [2.0, 2.826, 27.01], [1.997, 4.238, 25.006], [0.0, 11.299, 29.015], [7.991, 1.413, 31.018], [2.0, 2.826, 31.016], [1.995, 4.239, 29.013], [7.99, 5.655, 25.006], [0.002, 7.062, 27.009], [1.995, 8.478, 27.01], [1.999, 9.888, 25.007], [7.99, 5.657, 29.012], [0.0, 7.061, 31.017], [1.996, 8.479, 31.016], [2.0, 9.888, 29.011], [3.995, 11.301, 25.004], [3.996, 1.409, 27.009], [5.992, 2.827, 27.01], [5.996, 4.237, 25.004], [3.994, 0.003, 29.015], [3.997, 1.411, 31.018], [5.992, 2.827, 31.016], [5.996, 4.237, 29.014], [3.998, 5.651, 25.007], [3.994, 7.065, 27.009], [5.995, 8.476, 27.01], [5.993, 9.889, 25.005], [3.997, 5.655, 29.013], [3.996, 7.063, 31.019], [5.996, 8.477, 31.016], [5.991, 9.889, 29.013]]}, "superlattice_after_relaxing": {"cell_A": [[7.992, 0.0, 0.0], [0.0, 11.302, 0.0], [0.0, 0.0, 32.019]], "symbols": ["Ge", "Ge", "Ge", "Ge", "Ge", "Ge", "Ge", "Ge", "Ge", "Ge", "Ge", "Ge", "Ge", "Ge", "Ge", "Ge", "Ge", "Ge", "Ge", "Ge", "Ge", "Ge", "Ge", "Ge", "Ge", "Ge", "Ge", "Ge", "Ge", "Ge", "Ge", "Ge", "Ge", "Ge", "Ge", "Ge", "Ge", "Ge", "Ge", "Ge", "Ge", "Ge", "Ge", "Ge", "Ge", "Ge", "Ge", "Ge", "Ge", "Ge", "Ge", "Ge", "Ge", "Ge", "Ge", "Ge", "Ge", "Ge", "Ge", "Ge", "Ge", "Ge", "Ge", "Ge", "Al", "As", "Al", "As", "Ga", "As", "Al", "As", "Al", "As", "Al", "As", "Al", "As", "Ga", "As", "Al", "As", "Al", "As", "Al", "As", "Al", "As", "Al", "As", "Ga", "As", "Ga", "As", "Ga", "As", "Al", "As", "Al", "As", "Ga", "As", "Al", "As", "Al", "As", "Al", "As", "Al", "As", "Ga", "As", "Al", "As", "Al", "As", "Al", "As", "Al", "As", "Al", "As", "Ga", "As", "Ga", "As", "Ga", "As"], "positions_A": [[0.0, 0.024, 1.031], [0.0, 1.51, 2.987], [1.998, 2.925, 2.998], [1.997, 4.265, 0.956], [0.0, 0.085, 4.984], [0.0, 1.495, 6.987], [1.998, 2.909, 7.002], [1.998, 4.32, 5.003], [0.0, 0.083, 8.986], [0.0, 1.497, 10.983], [1.998, 2.91, 11.003], [1.998, 4.321, 9.001], [0.0, 0.099, 12.985], [-0.001, 1.436, 15.028], [1.998, 2.845, 14.942], [1.998, 4.336, 12.998], [0.0, 5.676, 1.039], [0.0, 7.157, 2.989], [1.998, 8.569, 3.005], [1.998, 9.916, 0.969], [0.0, 5.734, 4.986], [0.0, 7.146, 6.987], [1.998, 8.559, 7.001], [1.998, 9.973, 5.004], [0.0, 5.735, 8.986], [0.0, 7.148, 10.983], [1.998, 8.561, 11.002], [1.998, 9.972, 9.001], [0.0, 5.75, 12.984], [-0.0, 7.088, 15.026], [1.998, 8.496, 14.941], [1.998, 9.988, 12.997], [3.996, 0.024, 1.038], [3.996, 1.51, 2.989], [5.994, 2.925, 2.998], [5.995, 4.265, 0.957], [3.996, 0.085, 4.985], [3.996, 1.496, 6.987], [5.994, 2.909, 7.002], [5.994, 4.32, 5.003], [3.996, 0.083, 8.986], [3.996, 1.497, 10.982], [5.994, 2.91, 11.002], [5.994, 4.321, 9.001], [3.996, 0.099, 12.984], [3.997, 1.436, 15.026], [5.994, 2.845, 14.94], [5.994, 4.337, 12.997], [3.996, 5.675, 1.034], [3.996, 7.157, 2.986], [5.994, 8.569, 3.004], [5.994, 9.917, 0.967], [3.996, 5.734, 4.984], [3.996, 7.145, 6.986], [5.994, 8.559, 7.001], [5.994, 9.973, 5.004], [3.996, 5.735, 8.986], [3.996, 7.148, 10.983], [5.994, 8.561, 11.003], [5.994, 9.972, 9.001], [3.996, 5.75, 12.986], [3.997, 7.088, 15.028], [5.994, 8.497, 14.944], [5.994, 9.988, 12.998], [0.002, 11.257, 16.995], [7.992, 1.329, 19.021], [1.999, 2.736, 19.002], [1.997, 4.181, 17.014], [-0.001, 11.22, 21.018], [7.991, 1.338, 23.013], [1.999, 2.749, 22.996], [1.995, 4.161, 20.995], [7.99, 5.609, 16.991], [0.002, 6.977, 19.02], [1.995, 8.388, 19.002], [1.999, 9.832, 17.013], [7.99, 5.577, 21.015], [-0.0, 6.984, 23.012], [1.997, 8.402, 22.995], [2.001, 9.812, 20.993], [3.995, 11.259, 16.993], [3.996, 1.328, 19.021], [5.992, 2.735, 19.002], [5.995, 4.179, 17.013], [3.994, -0.075, 21.018], [3.997, 1.336, 23.012], [5.993, 2.749, 22.996], [5.996, 4.159, 20.996], [3.998, 5.606, 16.993], [3.992, 6.978, 19.019], [5.994, 8.386, 19.0], [5.993, 9.835, 17.012], [3.997, 5.576, 21.017], [3.996, 6.986, 23.015], [5.995, 8.401, 22.995], [5.99, 9.812, 20.996], [0.001, 11.22, 25.006], [7.992, 1.334, 27.006], [1.999, 2.746, 26.991], [1.996, 4.162, 24.994], [-0.001, 11.204, 29.002], [7.991, 1.361, 30.984], [2.0, 2.786, 31.009], [1.994, 4.157, 28.983], [7.99, 5.577, 25.012], [0.002, 6.984, 27.013], [1.995, 8.398, 26.995], [1.999, 9.811, 24.999], [7.99, 5.57, 29.011], [0.0, 7.017, 30.997], [1.996, 8.454, 31.043], [2.001, 9.8, 28.99], [3.995, 11.223, 25.007], [3.996, 1.333, 27.01], [5.992, 2.746, 26.991], [5.996, 4.16, 24.993], [3.994, -0.092, 29.004], [3.997, 1.358, 30.988], [5.992, 2.786, 31.011], [5.997, 4.155, 28.984], [3.997, 5.571, 25.012], [3.993, 6.986, 27.009], [5.994, 8.398, 26.994], [5.993, 9.814, 24.995], [3.997, 5.57, 29.011], [3.996, 7.021, 30.995], [5.996, 8.452, 31.041], [5.99, 9.8, 28.992]]}, "run_times": ["r²SCAN+rVV10 relaxation of a strained layer in VASP, 2 runs (4 to 32 atoms): 121 to 690 s each on 16 vCPUs (AMD EPYC).", "r²SCAN and HSE06 levels of a strained layer in VASP, 2 runs (4 to 32 atoms): 413 to 1,002 s each on 16 vCPUs (AMD EPYC).", "r²SCAN levels of a strained layer, without and with spin–orbit coupling, in VASP, 2 runs (4 to 32 atoms): 45 to 524 s each on 16 vCPUs (AMD EPYC).", "r²SCAN relaxation of the superlattice in VASP (128 atoms): 1,587 s on 60 vCPUs (Intel Xeon)."]}